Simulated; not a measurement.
{"formula": "Ca2ZnBiSb", "space_group": "Cmc2_1", "property": "second-order optical susceptibility", "method": {"name": "r²SCAN perturbation theory to third order, for the electrons at low frequency with the ions held, on the structure from r²SCAN+rVV10", "program": "The DFT code, with our own scripts for the figures over directions", "known_error": "The error of these figures isn't known, since our tests against measurement counted no such run."}, "notes": ["The response has local fields but no excitons, and keeps r²SCAN's own gap, which is about 0.3 eV on its k-mesh, though a mesh can miss the band edges.", "A direction in square brackets is a lattice vector's.", "The remaining notes are on the crystal's structure and ground state.", "Without spin–orbit coupling, the gap in r²SCAN+rVV10 of a compound of Pb, Bi or Po can be far wider than the real one, as it is in PbTe and Bi₂Te₃.", "With spin–orbit coupling a gap in r²SCAN+rVV10 is usually too narrow, so it needn't be nearer the real one than the gap without."], "caution": "Some of these results are doubtful; see the notes after them.", "structure": {"cell": {"a": 4.579, "b": 17.199, "c": 7.186}, "sites": [["Ca", "4a", 0, 0.0167, 0], ["Ca", "4a", 0, 0.1993, 0.2861], ["Zn", "4a", 0, 0.4101, 0.16], ["Bi", "4a", 0, 0.1705, 0.7607], ["Sb", "4a", 0, 0.4324, 0.779]], "relaxed_in": "r²SCAN+rVV10", "starting_structure": "a calculated one from the Open Quantum Materials Database"}, "values": {"powder_d_pm_per_V": null, "largest_d_with_pump_and_harmonic_polarised_alike_pm_per_V": null}, "ground_state": {"method": "r²SCAN+rVV10", "program": "dft", "energy_above_hull_meV_per_atom": 0, "magnetic_order": "none"}, "notes_on_the_results": {"notes": ["This run failed a check, so its figures are only in these notes, as calculated, and aren't given as values. In r²SCAN+rVV10 the gap is only 0.30 eV, just under our limit of 0.3 eV, below which a response of third order may be far off. In r²SCAN+rVV10 the least direct gap is only 0.44 eV, under our limit of 0.7 eV, below which a response of third order depends strongly on the gap, and may not be converged.", "d = χ⁽²⁾/2 in pm/V, with x, y and z along a, b and c: d₃₃ = −538, d₃₁ = −292, d₃₂ = −105, and symmetry gives the rest.", "Kurtz and Perry's root mean square over orientations, as for a powder, is 351 pm/V. With the pump and its harmonic polarised alike, d reaches 543 pm/V, along [102].", "The electrons' refractive index at low frequency is 3.613 for light polarised along a, 3.590 along b and 3.563 along c. Miller's ratio, the powder's d over the cube of the mean susceptibility of 11.9, is 0.209 pm/V. The run bounds its own numerical error at 0.79 pm/V in an entry of d.", "Spin–orbit coupling, which this response leaves out, closes the crystal's calculated gap, and if it closes the real one these values don't hold."]}, "run_times": {"this_property": ["r²SCAN DFPT Raman tensors and χ⁽²⁾ with their ground state (10 atoms, 36 k-points, 288-point k-mesh for the density and further k-points of its own for the field's response): 41 min on 16 vCPUs (Intel Xeon)."]}}